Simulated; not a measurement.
{"material": "amorphous B₅₀C₅₀ at 2.099 g/cm³", "nominal_atomic_percent": {"B": 50.0, "C": 50.0}, "how_its_cells_were_made": "Learned potentials (NEPs) cooled 6 melts of about 100 atoms (starting temperature 3000 to 3700 K) at 6.6 to 32 K/ps, at the stated density. Of several coolings of each, the amorphous one of lowest energy was annealed by the learned potential PET-MAD. The amorphous ones were 6 from NEP89. VASP, in r²SCAN+rVV10 without spin, then relaxed each glass's atoms at 0 K. Springs hindered gas molecules from forming while it was hot. The density is an input. So fast a quench leaves far more dangling bonds than a real film has, and the composition may really crystallise or unmix.", "cells": 6, "density": {"method": "It's an input.", "g_per_cm3": 2.1}, "pressure": {"method": "The static pressure at that density, in r²SCAN+rVV10 by our DFT code.", "known_error": "It was within 1.5 GPa of VASP's in 19 films. It depends on the quench, and isn't a prediction of a deposited film's stress.", "gpa": -1.9}, "thermal_conductivity": {"method": "Calculated by the harmonic theory of Allen and Feldman, in r²SCAN+rVV10 without spin, by our plane-wave PAW DFT code. That relaxed each cell's atoms again at its volume, to 0.003 eV/Å, and found its force constants by perturbation theory, at 500 eV and the k-point (¼, ¼, ¼). They were interpolated to 4×4×4 wavevectors. The long-ranged forces of the Born charges are left out in every cell, where the filled and empty levels at that k-point, which may be a defect's, lie within 0.5 eV, and the levels there are smeared by 0.05 eV. A mode's diffusivity sums its couplings to the others by the heat flux, and we gave that sum's delta function a Gaussian's standard deviation of 2.3 meV, which is four spacings of the lower half of the modes. The modes have Bose–Einstein statistics, and the structure is frozen at every temperature. Anharmonicity, the long free paths of sound waves, any electrons' heat and a film's interfaces are left out.", "known_error": "It failed its check, and can read far too low. For 17 films of silicon nitride, silicon and carbon at room temperature, it gave a median 0.7 of the measured value, and 0.4 to 1.0 for eight in ten. It told them apart no better than one constant does. Hydrogenated silicon came out at a third of the measured value, and a bulk diamond-like carbon at under a tenth. Three carbon films read 0.8 to 1.5 at room temperature, and 0.4 to 0.9 at 100 K.", "numerical_tests": "In tests on ten networks' cells, more k-points moved the value at 300 K by 1% or less, and the Born charges' forces by up to 3%. Twice the atoms raised silicon's by 11%. VASP's force constants, with our own sum, agreed within about 1% in one cell.", "cautions": ["Some of these results are doubtful; see the notes after them."], "at_300_k_w_per_m_k": 1.63, "its_standard_error_over_the_cells": 0.02, "by_cell_at_300_k_w_per_m_k": {"1": 1.56, "2": 1.56, "3": 1.67, "4": 1.67, "5": 1.64, "6": 1.67}, "thermal_diffusivity_at_300_k_mm2_per_s": 0.794, "by_temperature_w_per_m_k": {"100 K": 0.434, "150 K": 0.781, "200 K": 1.11, "250 K": 1.4, "300 K": 1.63, "400 K": 1.96, "500 K": 2.17, "600 K": 2.31}, "notes_on_the_results": {"cautions": ["In every cell, halving or doubling the Gaussian changes the value at 100 K by 17 to 21%."]}}, "minimum_thermal_conductivity": {"method": "Cahill and Pohl's formula, for comparison, with the speeds of sound from Voigt's averages of VASP's r²SCAN+rVV10 elastic constants. For those a learned potential proposed how the ions follow a strain.", "known_error": "For 17 films, the value at 300 K was a median 0.75 of the measured one, and 0.55 to 1.5 for eight in ten. It told them apart no better than one constant does.", "longitudinal_and_transverse_speeds_km_per_s": [11.7, 6.61], "at_300_k_w_per_m_k": 1.8, "at_high_temperature_w_per_m_k": 3.2}, "thermodynamics": {"method": "Our harmonic sums over the same r²SCAN+rVV10 modes of our DFT code, at constant volume.", "known_error": "They weren't checked against measurements. They leave out anharmonicity, expansion, the glass transition and the configurational entropy.", "heat_capacity_j_per_g_k": {"100 K": 0.169, "150 K": 0.363, "200 K": 0.579, "250 K": 0.788, "300 K": 0.979, "400 K": 1.29, "500 K": 1.51, "600 K": 1.67}, "vibrational_entropy_at_300_k_j_per_k_and_mole_of_atoms": 7.11, "zero_point_energy_mev_per_atom": 136.0}, "vibrations": {"method": "Our sums over the same harmonic r²SCAN+rVV10 modes and Allen–Feldman diffusivities of our DFT code, with the cells pooled. A participation ratio is 1 where all atoms share a mode's energy equally.", "known_error": "They weren't checked against measurements. In four cells of various glasses, VASP's wavenumbers agreed within about 5 cm⁻¹ (root mean square). So small a cell describes the lowest band poorly, and overstates a localised mode's participation ratio.", "columns": ["per cent of the modes", "their mean diffusivity in mm²/s", "per cent of the conductivity at 300 K", "their mean participation ratio at Γ"], "by_wavenumber_per_cm": {"0 to 100": [0.6, 3.622, 5.6, 0.31], "100 to 200": [3.7, 1.305, 13.0, 0.42], "200 to 300": [6.3, 1.01, 15.8, 0.47], "300 to 400": [8.0, 0.881, 15.7, 0.48], "400 to 500": [10.3, 0.768, 15.3, 0.48], "500 to 600": [11.2, 0.73, 13.3, 0.49], "600 to 700": [11.1, 0.662, 9.7, 0.51], "700 to 800": [8.7, 0.573, 5.3, 0.47], "800 to 900": [7.1, 0.512, 3.0, 0.39], "900 to 1000": [7.2, 0.39, 1.8, 0.38], "1000 to 1100": [7.9, 0.254, 1.0, 0.32], "1100 to 1200": [8.0, 0.147, 0.4, 0.26], "1200 to 1300": [5.2, 0.07, 0.1, 0.14], "1300 to 1400": [3.0, 0.034, 0.0, 0.09], "1400 to 1500": [1.1, 0.006, 0.0, 0.04], "1500 to 1600": [0.5, 0.012, 0.0, 0.04], "1600 to 1700": [0.1, 0.0, 0.0, 0.02], "1800 to 1900": [0.1, 0.0, 0.0, 0.02]}}, "run_times": ["r²SCAN+rVV10 relaxation, perturbation theory and Allen–Feldman sums in our DFT code, 6 runs (100 atoms): 285 to 470 s each on 16 vCPUs (AMD EPYC)."]}